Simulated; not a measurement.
{"formula": "Mn2ZrWO8", "space_group": "Cmmm", "property": "infrared spectrum", "method": {"name": "r²SCAN+U (U = 1.7 eV on Mn and 3 eV on W), from the harmonic vibrations at Γ and the Born charges, with those charges from Berry phases, and with the electronic permittivity in HSE06", "program": "dft", "known_error": "In our tests of r²SCAN on 200 measured infrared and Raman lines of 41 crystals, half of the frequencies were within 1.6% and nine in ten within 7%, soft ones worst, but no intensity was compared with a measurement; none of those tests was on a magnet."}, "notes": ["In our tests HSE06's electronic permittivity was 5% below the measured one in MnO, and 7 to 25% below PBEsol+U's in four oxides.", "By symmetry, the optical modes are 5Ag + 3B1g + 4B2g + 3B3g, seen in Raman spectra alone; 6B1u + 6B2u + 5B3u, seen in infrared spectra alone; and Au, seen in neither.", "Only a few kinds of bond are examined in naming a mode's motion, so it may also stretch others.", "The magnetic order has less symmetry than the atoms, and the modes are averaged over its domains, so any splitting that it causes is left out.", "The lines are at their harmonic, transverse frequencies. Stability away from Γ wasn't calculated. Intensities are areas, averaged over directions and for a mole of the formula as it's written. A relative one has the largest as 100, and is null where symmetry forbids the line. Brackets give the direction of the field that is absorbed. Only the main shares of the kinetic energy are given.", "The values leave out spin–orbit coupling.", "The remaining notes are on the crystal's structure and ground state.", "In our tests on oxides, the gap in r²SCAN with a U missed measured ones by 0.5 eV on average, and was about as often too wide as too narrow.", "r²SCAN+U can choose the wrong magnetic order, or give one to a crystal that really has none."], "caution": "Some of these results are doubtful; see the notes after them.", "values": {"infrared_active_lines": 17, "strongest_line_cm-1": 315, "its_intensity_km_per_mol": 3811, "total_intensity_km_per_mol": 16025, "highest_polar_longitudinal_frequency_cm-1": 796, "lines": [{"frequency_cm-1": 33, "symmetry": "B2u (∥ b)", "relative_intensity": 0, "raman_active": false, "kinetic_energy": "Zr 68%, W 30%"}, {"frequency_cm-1": 122, "symmetry": "B1g", "relative_intensity": null, "raman_active": true, "kinetic_energy": "O 100%"}, {"frequency_cm-1": 124, "symmetry": "B1u (∥ c)", "relative_intensity": 11, "raman_active": false, "kinetic_energy": "Mn 43%, Zr 21%, W 19%"}, {"frequency_cm-1": 146, "symmetry": "B3u (∥ a)", "relative_intensity": 9, "raman_active": false, "kinetic_energy": "W 55%, Zr 34%"}, {"frequency_cm-1": 174, "symmetry": "B3g", "relative_intensity": null, "raman_active": true, "kinetic_energy": "Mn 100%"}, {"frequency_cm-1": 184, "symmetry": "B2u (∥ b)", "relative_intensity": 8, "raman_active": false, "kinetic_energy": "Mn 57%, O 22%, W 18%", "motion": "stretches Mn–O"}, {"frequency_cm-1": 210, "symmetry": "B3u (∥ a)", "relative_intensity": 60, "raman_active": false, "kinetic_energy": "O 75%, Zr 20%"}, {"frequency_cm-1": 237, "symmetry": "Au", "relative_intensity": null, "raman_active": false, "kinetic_energy": "O 100%"}, {"frequency_cm-1": 238, "symmetry": "B2g", "relative_intensity": null, "raman_active": true, "kinetic_energy": "Mn 77%, O 23%"}, {"frequency_cm-1": 258, "symmetry": "B2u (∥ b)", "relative_intensity": 12, "raman_active": false, "kinetic_energy": "O 83%, Mn 17%"}, {"frequency_cm-1": 269, "symmetry": "B1g", "relative_intensity": null, "raman_active": true, "kinetic_energy": "O 100%"}, {"frequency_cm-1": 287, "symmetry": "B2g", "relative_intensity": null, "raman_active": true, "kinetic_energy": "O 93%"}, {"frequency_cm-1": 315, "symmetry": "B1u (∥ c)", "relative_intensity": 100, "raman_active": false, "kinetic_energy": "Zr 41%, O 39%"}, {"frequency_cm-1": 317, "symmetry": "B2u (∥ b)", "relative_intensity": 14, "raman_active": false, "kinetic_energy": "O 89%"}, {"frequency_cm-1": 326, "symmetry": "B3u (∥ a)", "relative_intensity": 6, "raman_active": false, "kinetic_energy": "Mn 56%, Zr 26%"}, {"frequency_cm-1": 367, "symmetry": "B1u (∥ c)", "relative_intensity": 54, "raman_active": false, "kinetic_energy": "O 50%, W 31%, Zr 15%"}, {"frequency_cm-1": 378, "symmetry": "B2g", "relative_intensity": null, "raman_active": true, "kinetic_energy": "O 90%", "motion": "stretches Mn–O"}, {"frequency_cm-1": 385, "symmetry": "Ag", "relative_intensity": null, "raman_active": true, "kinetic_energy": "Mn 98%"}, {"frequency_cm-1": 401, "symmetry": "B1g", "relative_intensity": null, "raman_active": true, "kinetic_energy": "O 100%"}, {"frequency_cm-1": 450, "symmetry": "B3u (∥ a)", "relative_intensity": 0, "raman_active": false, "kinetic_energy": "O 98%", "motion": "stretches Mn–O and W–O"}, {"frequency_cm-1": 452, "symmetry": "B2u (∥ b)", "relative_intensity": 2, "raman_active": false, "kinetic_energy": "O 94%"}, {"frequency_cm-1": 467, "symmetry": "B3g", "relative_intensity": null, "raman_active": true, "kinetic_energy": "O 100%"}, {"frequency_cm-1": 475, "symmetry": "B1u (∥ c)", "relative_intensity": 11, "raman_active": false, "kinetic_energy": "O 81%, Mn 16%", "motion": "stretches Mn–O"}, {"frequency_cm-1": 478, "symmetry": "B2g", "relative_intensity": null, "raman_active": true, "kinetic_energy": "O 93%", "motion": "stretches Mn–O"}, {"frequency_cm-1": 516, "symmetry": "B1u (∥ c)", "relative_intensity": 6, "raman_active": false, "kinetic_energy": "O 97%", "motion": "stretches Mn–O"}, {"frequency_cm-1": 570, "symmetry": "B3u (∥ a)", "relative_intensity": 81, "raman_active": false, "kinetic_energy": "O 84%, Mn 16%", "motion": "stretches Mn–O"}, {"frequency_cm-1": 570, "symmetry": "B2u (∥ b)", "relative_intensity": 41, "raman_active": false, "kinetic_energy": "O 84%", "motion": "stretches W–O"}, {"frequency_cm-1": 592, "symmetry": "Ag", "relative_intensity": null, "raman_active": true, "kinetic_energy": "O 100%"}, {"frequency_cm-1": 623, "symmetry": "B3g", "relative_intensity": null, "raman_active": true, "kinetic_energy": "O 100%", "motion": "stretches W–O"}, {"frequency_cm-1": 624, "symmetry": "Ag", "relative_intensity": null, "raman_active": true, "kinetic_energy": "O 100%", "motion": "stretches Mn–O"}, {"frequency_cm-1": 664, "symmetry": "B1u (∥ c)", "relative_intensity": 4, "raman_active": false, "kinetic_energy": "O 91%", "motion": "stretches Mn–O and W–O"}, {"frequency_cm-1": 764, "symmetry": "Ag", "relative_intensity": null, "raman_active": true, "kinetic_energy": "O 99%", "motion": "stretches Mn–O"}, {"frequency_cm-1": 815, "symmetry": "Ag", "relative_intensity": null, "raman_active": true, "kinetic_energy": "O 99%", "motion": "stretches W–O"}]}, "structure": {"cell": {"a": 6.522, "b": 7.024, "c": 6.05}, "sites": [["Mn", "4k", 0, 0, 0.2496], ["Zr", "2b", 0.5, 0, 0], ["W", "2c", 0.5, 0, 0.5], ["O", "4g", 0.1834, 0, 0], ["O", "4h", 0.1974, 0, 0.5], ["O", "8n", 0, 0.3158, 0.2704]], "relaxed_in": "r²SCAN+U (U = 1.7 eV on Mn and 3 eV on W)", "starting_structure": "a calculated one from the Alexandria database"}, "ground_state": {"method": "r²SCAN+U", "program": "dft", "energy_above_hull_meV_per_atom": 58, "magnetic_order": "antiferromagnetic"}, "notes_on_the_results": {"notes": ["The second strongest line, at 570 cm⁻¹, is 81% as strong as the strongest, so a small error could make them change places.", "The Born charges, as means over directions and each element's atoms, are 3.66 for Mn, 5.78 for Zr, 7.90 for W and −2.63 for O. A line's dipole needn't follow from the mean Born charges, since their principal values run from 3.11 to 4.60 for Mn, from 2.87 to 7.94 for Zr, from 5.94 to 9.26 for W and from −4.71 to −0.99 for O."]}, "run_times": {"this_property": ["r²SCAN+U finite-difference Γ-point phonons with their ground state (24 atoms, 90 k-points, spin-polarised): 15 min on 16 vCPUs (Intel Xeon).", "r²SCAN+U single point with Berry-phase polarisation, 22 runs (24 atoms, 192 k-points, spin-polarised): 29 s to 2.4 min each on 16 vCPUs, summing to 22 min.", "HSE06 single point (24 atoms, 30 k-points, spin-polarised): 2.6 min on 16 vCPUs (AMD EPYC).", "HSE06 DFPT permittivity and Born charges with their ground state (24 atoms, 30 k-points, further k-points of its own for the field's response, spin-polarised): 9.1 min on 32 vCPUs (AMD EPYC).", "Together these used 16 vCPU-hours."]}}